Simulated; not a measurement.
{"material": "amorphous Ge₀.₈Mg₀.₂O₁.₈ on GaN", "family": "amorphous insulators on GaN and silicon carbide", "design": {"channel": "GaN", "host": "Ge", "guest": "Mg", "share": 0.2, "nitrogen": 0}, "what": "one cell of amorphous Ge₀.₈Mg₀.₂O₁.₈", "formula": "Mg8Ge32O72", "method": "Quenched from the melt with the learned potential PET-MAD, which also gave the vibrations, and relaxed with its cell in r²SCAN (our DFT code). The gap with vibrations is from one snapshot, so its difference from the gap at rest is noisy. A gap is at Γ. It passes over one filled level for every 20 anions, and up to as many empty ones that are spread over fewer than ten atoms. The optical permittivity is from r²SCAN in VASP.", "check_against_measurements": {"summary": "Barriers for holes were compared with 18 photoemission values from three groups, mostly of simple oxides on GaN. A change of insulator within one group's values was 0.63 eV off, against 1.03 eV for predicting no change, but among the metal oxides alone it was hardly better than predicting no change. Barriers for electrons failed the same check (1.6 eV off, no better than no change), and oxynitrides, the interface's own dipole and the other properties are unchecked.", "properties": {"barrier for holes": {"bar": "missed, with an error in a change of 0.63 eV, where 0.5 was allowed and predicting no change gives 1.03", "least_change_taken_as_resolved": "0.65 eV"}}, "failed": {"barrier for electrons": "an error in a change of 1.63 eV, against a bar of 0.50 and 1.60 for predicting no change"}}, "known_limit": "Against 12 measured cases on GaN and SiC, ten of this method's conduction edges were within about 0.8 eV, as often high as low. MgO's was about 3 eV too low, and that of an oxide of Al and Ti 1.5 eV too high. So a change in the barrier for electrons between insulators was no better than predicting none.", "caveats": ["By our own rule, a cell is partly crystallised if its cations' strongest Bragg peak is over half a perfect crystal's. Glassy ones have 0.15 to 0.4 of it, and some lie between.", "The hybrid's gaps of these glasses can miss those of real films by about 2 eV either way. Silica's is 9.9 eV against a measured 8.9 (Afanas'ev and Stesmans, 2000), and MgO's barriers on GaN are 2.3 eV for holes and 0.1 for electrons, against a measured 1.2 and 2.8 (Supardan and colleagues, 2019)."], "quench_ps": 14.7, "partly_crystallised": false, "density_g_cm3": 3.621, "optical_permittivity_zz": 2.648, "gap_ev": {"r2scan": 3.128, "hse06": 4.285, "dielectric_dependent_pbe0": 6.362, "dielectric_dependent_pbe0_with_vibrations": 6.021}, "cations": {"Ge": {"anions_around": 4.25, "median_bond_angstrom": 1.765}, "Mg": {"anions_around": 4.875, "median_bond_angstrom": 2.074}}, "largest_force_left_ev_angstrom": 0.02, "structure_from_learned_potential": {"lattice_angstrom": [[12.033, 0.0, 0.0], [0.0, 12.033, 0.0], [0.0, 0.0, 12.033]], "sites_fractional": [["Mg", 0.9665, 0.3074, 0.7408], ["Ge", 0.7453, 0.3628, 0.7301], ["O", 0.8565, 0.1511, 0.2845], ["Ge", 0.5908, 0.3127, 0.0932], ["O", 0.0067, 0.434, 0.3715], ["O", 0.8776, 0.4431, 0.7652], ["Mg", 0.953, 0.6131, 0.9505], ["Ge", 0.5446, 0.9687, 0.1722], ["Mg", 0.3301, 0.9213, 0.8332], ["O", 0.1191, 0.1048, 0.6928], ["Ge", 0.2878, 0.6139, 0.2345], ["O", 0.5853, 0.0781, 0.2504], ["O", 0.5737, 0.6104, 0.8967], ["O", 0.5539, 0.3779, 0.2225], ["O", 0.4991, 0.2076, 0.05], ["O", 0.1582, 0.4215, 0.5488], ["O", 0.5785, 0.9833, 0.028], ["O", 0.3865, 0.6714, 0.1174], ["O", 0.0823, 0.6412, 0.4533], ["Mg", 0.5129, 0.56, 0.1369], ["O", 0.7124, 0.1104, 0.5236], ["O", 0.8623, 0.8741, 0.8745], ["O", 0.1576, 0.9213, 0.8446], ["Ge", 0.2927, 0.1666, 0.9727], ["O", 0.6571, 0.5991, 0.1816], ["Ge", 0.1185, 0.5032, 0.4337], ["O", 0.1399, 0.9283, 0.541], ["O", 0.253, 0.1251, 0.499], ["O", 0.8205, 0.7067, 0.0322], ["O", 0.0158, 0.1466, 0.1366], ["O", 0.5623, 0.6852, 0.6652], ["Ge", 0.5664, 0.4661, 0.8807], ["Mg", 0.7103, 0.1114, 0.3402], ["Ge", 0.0094, 0.9332, 0.4821], ["O", 0.2464, 0.5193, 0.363], ["O", 0.4158, 0.5413, 0.2756], ["Ge", 0.8374, 0.5735, 0.7034], ["Ge", 0.6123, 0.2115, 0.5408], ["O", 0.4844, 0.4382, 0.7662], ["Ge", 0.9069, 0.9822, 0.9636], ["Ge", 0.1173, 0.8371, 0.9663], ["Mg", 0.5481, 0.4973, 0.6181], ["O", 0.5496, 0.4648, 0.4368], ["O", 0.6377, 0.2563, 0.4026], ["O", 0.9349, 0.8096, 0.4898], ["O", 0.9109, 0.0131, 0.5589], ["Ge", 0.9931, 0.1065, 0.284], ["O", 0.8332, 0.6428, 0.8358], ["O", 0.1167, 0.3644, 0.1753], ["Ge", 0.3579, 0.2211, 0.5081], ["Ge", 0.5253, 0.0961, 0.954], ["O", 0.2618, 0.4818, 0.7595], ["O", 0.8498, 0.5987, 0.4334], ["O", 0.3636, 0.3207, 0.401], ["Ge", 0.9501, 0.6685, 0.514], ["Ge", 0.3961, 0.4654, 0.4023], ["O", 0.382, 0.5093, 0.5486], ["Ge", 0.1402, 0.224, 0.1739], ["Ge", 0.7769, 0.7632, 0.9002], ["O", 0.2703, 0.1962, 0.114], ["Ge", 0.1243, 0.4701, 0.0746], ["O", 0.2671, 0.7564, 0.2664], ["O", 0.959, 0.0711, 0.8565], ["O", 0.3437, 0.2995, 0.635], ["O", 0.0054, 0.4771, 0.0016], ["O", 0.7763, 0.4084, 0.3313], ["O", 0.9689, 0.5944, 0.6377], ["O", 0.5542, 0.1493, 0.8271], ["O", 0.2382, 0.4377, 0.9877], ["O", 0.8934, 0.5662, 0.1993], ["Ge", 0.2802, 0.4345, 0.6267], ["Ge", 0.8848, 0.5039, 0.33], ["O", 0.1184, 0.1801, 0.3136], ["O", 0.4027, 0.9303, 0.1722], ["O", 0.0097, 0.9752, 0.3426], ["O", 0.6816, 0.3789, 0.8628], ["O", 0.7938, 0.6975, 0.6223], ["Ge", 0.6671, 0.7548, 0.5869], ["O", 0.687, 0.8966, 0.621], ["Ge", 0.6958, 0.8232, 0.3338], ["Ge", 0.2187, 0.0324, 0.6093], ["O", 0.6053, 0.31, 0.6448], ["Ge", 0.7718, 0.9797, 0.5395], ["O", 0.6493, 0.8085, 0.8528], ["Ge", 0.7828, 0.6592, 0.1675], ["O", 0.823, 0.2501, 0.6925], ["O", 0.3267, 0.9942, 0.6901], ["O", 0.1698, 0.5817, 0.1567], ["O", 0.7114, 0.4956, 0.6595], ["Ge", 0.3315, 0.8087, 0.1424], ["O", 0.3309, 0.2731, 0.8748], ["O", 0.022, 0.9233, 0.0352], ["Ge", 0.2207, 0.3785, 0.8573], ["O", 0.3785, 0.0524, 0.9416], ["O", 0.7272, 0.2856, 0.0965], ["O", 0.5319, 0.4334, 0.0207], ["O", 0.8085, 0.7656, 0.265], ["Mg", 0.4666, 0.2688, 0.7595], ["O", 0.6006, 0.8435, 0.2276], ["O", 0.2497, 0.8506, 0.0295], ["Ge", 0.5355, 0.7252, 0.8122], ["O", 0.7461, 0.948, 0.395], ["O", 0.6351, 0.7469, 0.4445], ["Ge", 0.0991, 0.058, 0.8281], ["O", 0.1577, 0.1321, 0.9377], ["O", 0.8134, 0.0451, 0.0455], ["O", 0.4811, 0.1492, 0.5356], ["Mg", 0.8425, 0.182, 0.1169], ["O", 0.0763, 0.7083, 0.9338], ["O", 0.4134, 0.7872, 0.8317], ["Ge", 0.635, 0.3897, 0.3421], ["O", 0.1062, 0.3175, 0.8054]]}, "structure_after_r2scan": {"lattice_angstrom": [[11.975, -0.266, -0.372], [-0.266, 12.143, 0.361], [-0.372, 0.361, 11.603]], "sites_fractional": [["Mg", 0.9323, 0.2686, 0.7714], ["Ge", 0.7229, 0.3774, 0.7444], ["O", 0.8514, 0.147, 0.2808], ["Ge", 0.5705, 0.2993, 0.1119], ["O", 0.007, 0.4484, 0.3202], ["O", 0.8687, 0.4228, 0.7782], ["Mg", 0.9549, 0.6198, 0.0138], ["Ge", 0.5373, 0.9756, 0.197], ["Mg", 0.3196, 0.9169, 0.8453], ["O", 0.1477, 0.1168, 0.6632], ["Ge", 0.2922, 0.6145, 0.2125], ["O", 0.5786, 0.0861, 0.2732], ["O", 0.5399, 0.6056, 0.9212], ["O", 0.5473, 0.3371, 0.2515], ["O", 0.4748, 0.1974, 0.0513], ["O", 0.1605, 0.3867, 0.5088], ["O", 0.5886, 0.9921, 0.0543], ["O", 0.385, 0.6954, 0.1035], ["O", 0.0993, 0.6151, 0.4674], ["Mg", 0.5083, 0.5903, 0.1], ["O", 0.7326, 0.1071, 0.5398], ["O", 0.8599, 0.8935, 0.8306], ["O", 0.1389, 0.9396, 0.8215], ["Ge", 0.3094, 0.158, 0.9888], ["O", 0.651, 0.6324, 0.1604], ["Ge", 0.1243, 0.4916, 0.4055], ["O", 0.1492, 0.9218, 0.5407], ["O", 0.2945, 0.1023, 0.4785], ["O", 0.8266, 0.7645, 0.0268], ["O", 0.0129, 0.1485, 0.1374], ["O", 0.5498, 0.6817, 0.6773], ["Ge", 0.5496, 0.4651, 0.8943], ["Mg", 0.7131, 0.1232, 0.3614], ["Ge", 0.0105, 0.9181, 0.4926], ["O", 0.2528, 0.5212, 0.3425], ["O", 0.4197, 0.5355, 0.2471], ["Ge", 0.8436, 0.5715, 0.7358], ["Ge", 0.6586, 0.2234, 0.5804], ["O", 0.4715, 0.4406, 0.7691], ["Ge", 0.9009, 0.0017, 0.923], ["Ge", 0.0987, 0.8591, 0.9495], ["Mg", 0.5419, 0.502, 0.6175], ["O", 0.5582, 0.4691, 0.4304], ["O", 0.6996, 0.2836, 0.4418], ["O", 0.948, 0.7861, 0.4946], ["O", 0.922, 0.9831, 0.5829], ["Ge", 0.9868, 0.1028, 0.2883], ["O", 0.8384, 0.6234, 0.877], ["O", 0.1531, 0.3535, 0.1792], ["Ge", 0.3903, 0.21, 0.4983], ["Ge", 0.53, 0.0939, 0.9605], ["O", 0.2442, 0.4503, 0.7281], ["O", 0.8633, 0.5808, 0.4328], ["O", 0.3685, 0.3154, 0.3883], ["Ge", 0.9707, 0.6474, 0.517], ["Ge", 0.4061, 0.4578, 0.3821], ["O", 0.3843, 0.4939, 0.5319], ["Ge", 0.1482, 0.2114, 0.1839], ["Ge", 0.7942, 0.7663, 0.8715], ["O", 0.2742, 0.173, 0.1331], ["Ge", 0.1264, 0.4518, 0.0648], ["O", 0.2591, 0.7485, 0.2524], ["O", 0.9632, 0.1005, 0.8171], ["O", 0.3513, 0.279, 0.6239], ["O", 0.9918, 0.4666, 0.0172], ["O", 0.7623, 0.438, 0.2785], ["O", 0.9647, 0.5939, 0.6584], ["O", 0.5654, 0.162, 0.8361], ["O", 0.2213, 0.4238, 0.9626], ["O", 0.8902, 0.6105, 0.1798], ["Ge", 0.2811, 0.4053, 0.5994], ["Ge", 0.8824, 0.52, 0.3034], ["O", 0.1166, 0.1706, 0.329], ["O", 0.3929, 0.9419, 0.1755], ["O", 0.9928, 0.9682, 0.3481], ["O", 0.6731, 0.3961, 0.8819], ["O", 0.7917, 0.7188, 0.6944], ["Ge", 0.6671, 0.754, 0.6171], ["O", 0.6738, 0.8973, 0.6313], ["Ge", 0.6971, 0.8234, 0.3538], ["Ge", 0.2385, 0.0273, 0.6001], ["O", 0.5939, 0.3328, 0.6521], ["Ge", 0.7769, 0.9739, 0.5597], ["O", 0.6522, 0.7959, 0.8574], ["Ge", 0.7739, 0.7031, 0.1527], ["O", 0.7741, 0.2519, 0.6931], ["O", 0.3419, 0.9875, 0.6959], ["O", 0.1784, 0.576, 0.1211], ["O", 0.7107, 0.5153, 0.6701], ["Ge", 0.3233, 0.8211, 0.1344], ["O", 0.3296, 0.2651, 0.8725], ["O", 0.0114, 0.9471, 0.014], ["Ge", 0.2107, 0.3514, 0.8392], ["O", 0.3839, 0.0467, 0.9405], ["O", 0.7007, 0.2603, 0.0971], ["O", 0.5181, 0.4247, 0.0383], ["O", 0.8025, 0.7868, 0.2698], ["Mg", 0.4638, 0.2706, 0.7615], ["O", 0.58, 0.8474, 0.262], ["O", 0.2407, 0.8657, 0.0115], ["Ge", 0.5255, 0.7255, 0.824], ["O", 0.75, 0.948, 0.4105], ["O", 0.6622, 0.729, 0.4696], ["Ge", 0.11, 0.0888, 0.8053], ["O", 0.1709, 0.1207, 0.9411], ["O", 0.8103, 0.0766, 0.9867], ["O", 0.523, 0.1623, 0.5369], ["Mg", 0.8294, 0.1759, 0.107], ["O", 0.0493, 0.7287, 0.9376], ["O", 0.4105, 0.7904, 0.8459], ["Ge", 0.6458, 0.3916, 0.3516], ["O", 0.0919, 0.2778, 0.7946]]}, "run_times": ["r²SCAN and HSE06 on the channel's crystal in our DFT code (4 atoms): 11 s on 16 vCPUs (Intel Xeon).", "melt, quench and vibrations of the glass with PET-MAD, 6 runs (112 atoms): 919 to 2,977 s each on 4 vCPUs (AMD EPYC, Intel Xeon).", "r²SCAN relaxation of the glass in our DFT code, 6 runs (112 atoms): 230 to 579 s each on 16 vCPUs (AMD EPYC, Intel Xeon).", "levels of the glass in our DFT code, once with HSE06 and twice with dielectric-dependent PBE0, 6 runs (112 atoms): 541 to 1,096 s each on 16 vCPUs (Intel Xeon).", "melt and quench of the insulator on the channel with PET-MAD, 10 runs (303 atoms): 1,066 to 5,552 s each on 16 vCPUs (AMD EPYC, Intel Xeon).", "r²SCAN relaxation of the stack in our DFT code, 10 runs (393 atoms): 546 to 1,120 s each on 16 vCPUs (Intel Xeon)."]}